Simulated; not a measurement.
{"formula": "LaCuOSe", "space_group": "P4/nmm", "property": "relaxed structure and ground state", "method": {"name": "optB86b-vdW", "program": "VASP 6.6.1", "in_general": "The crystal is relaxed with density functional theory in VASP, a plane-wave PAW code, using optB86b-vdW, a nonlocal van der Waals functional, with spin. DFT starts from a learned potential's guess (PET-MAD or PET-OMat) where that lies near the starting structure, and from the starting structure too where the guess goes far. A few collinear magnetic orders are tried wherever a moment survives, and the relaxation keeps the starting symmetry unless such an order lowers it. All this is at 0 K, for perfectly ordered crystals, without zero-point energy, spin–orbit coupling or a Hubbard U. VASP gives the energies, forces and stresses, and our own optimiser moves the atoms and the cell, with the stress corrected for the finite cutoff."}, "structure": {"origin_choice": 2, "cell": {"a": 4.052, "c": 8.696}, "sites": [["La", "2c", 0.25, 0.25, 0.3581], ["Cu", "2a", 0.75, 0.25, 0], ["O", "2b", 0.75, 0.25, 0.5], ["Se", "2c", 0.25, 0.25, 0.8286]], "relaxed_in": "optB86b-vdW", "starting_structure": "a measured one from the Crystallography Open Database", "before_relaxation": {"space_group": "P4/nmm", "origin_choice": 2, "cell": {"a": 4.067, "c": 8.798}, "sites": [["La", "2c", 0.25, 0.25, 0.3602], ["Cu", "2a", 0.75, 0.25, 0], ["O", "2b", 0.75, 0.25, 0.5], ["Se", "2c", 0.25, 0.25, 0.8302]]}}, "values": {"volume_Å3_per_atom": 17.84, "density_g_per_cm3": 6.92, "formation_energy_eV_per_atom": -2.111, "band_gap_eV": 1.54, "least_direct_gap_eV": 1.54, "magnetic_order": "none"}, "measured": ["Measured at an unlisted temperature: a = 4.067 Å and c = 8.798 Å (Ueda and Hosono, Thin Solid Films 411, 115, 2002; COD 1532344). The relaxed volume is 1.9% smaller. In the measured cell, the relaxed fractional coordinates put every atom within 0.02 Å of its measured place."], "notes_on_the_results": {"notes": ["Relaxed LaCuOSe: space group P4/nmm, 8 atoms in the primitive cell, 17.84 Å³ per atom, 6.92 g/cm³", "Neighbours: La has 4 O at 2.37 Å and 4 Se at 3.29 Å [1 more Se at 4.09 Å]. Cu has 4 Se at 2.51 Å and 4 Cu at 2.86 Å [CuSe₄ tetrahedron]. O has 4 La at 2.37 Å. Se has 4 Cu at 2.51 Å and 4 La at 3.29 Å. The shortest La–Cu distance is 3.71 Å and La–La 3.78 Å.", "Formation energy: −2.111 eV per atom, from double hcp La (space group P6_3/mmc), fcc Cu (space group Fm-3m), O₂ molecules and trigonal Se (space group P3_121).", "Magnetism: no moments survive from a start with parallel spins.", "Band gap (optB86b-vdW): 1.54 eV, direct, at Γ."]}, "run_times": {"this_calculation": ["VASP, optB86b-vdW single point, 2 runs (8 atoms): 45 s (32 k-points, spin-polarised, light settings) and 75 s (144 k-points) on 16 vCPUs (AMD EPYC).", "The learned potential PET-OMat, finite-difference Hessian to precondition DFT's relaxation (8 atoms): 7 s on 4 vCPUs (Intel Xeon).", "VASP, optB86b-vdW relaxation (8 atoms, 32 k-points, 3 steps): 81 s on 16 vCPUs (AMD EPYC).", "VASP, optB86b-vdW single point with band energies (8 atoms, 64 k-points, bands at 66 k-points): 81 s on 16 vCPUs (AMD EPYC).", "Together these used 76 vCPU-minutes."]}}